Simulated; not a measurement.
{"what": "the N 1s and Ga 2p XPS lines at a defect", "defect": "interstitial H", "place": "2.7 Å into the GaN from interface 1, the Ga face, (0001), of GaN under Al₀.₂₅Ga₀.₇₅N", "stack": "Al₀.₂₅Ga₀.₇₅N on GaN(0001)", "series": ["XPS lines: interstitial H in a stack of Al₀.₂₅Ga₀.₇₅N on GaN(0001), by its depth at interface 1, the Ga face, (0001), of GaN under Al₀.₂₅Ga₀.₇₅N"], "model": "The clean cell has 320 atoms and is 12.7 × 11.0 Å in the plane. It repeats 13 Å of GaN and 13 Å of Al₀.₂₅Ga₀.₇₅N, with no vacuum. The cell is a coherent (0001) superlattice of 13 Å of GaN and 13 Å of Al₀.₂₅Ga₀.₇₅N, with GaN's r²SCAN lattice constant in the plane (a = 3.184 Å). The Al₀.₂₅Ga₀.₇₅N is stretched by 0.7%. An alloy is ordered, so that each site's four neighbours have their sublattice's mean composition, and its band edges differ somewhat from a random one's. The stack has no carriers to screen its interfaces' polarisation charges, so each layer has a field, and there is no electron gas. It was built from the ideal lattices, and r²SCAN relaxed its atoms and its period.", "method": "XPS binding energies by ΔSCF in VASP 6.6.1, with plane waves to 420 eV and PAW potentials, in the screened hybrid HSE06, the meta-GGA r²SCAN and the GGA PBEsol, each self-consistent. A binding energy is the total energy with one core electron taken from one atom, less the ground state's, with the atoms held. The valence electrons relax about the hole. The hole is spherical and has no spin, and the other core electrons are frozen, so there are no multiplets, spin–orbit splittings, satellites or widths. The structures were relaxed beforehand in our DFT code's HSE06. The runs have the one k-point (¼, ¼, ¼). The electron leaves the cell, and the hole's periodic images are removed by this study's own solution of Komsa and Pasquarello's model, with the layers' calculated optical permittivities. That leaves a lone hole at its nearest interface, with the thick layer on each side going on for ever, and with any layer of under 8.5 Å between them as it is. No layer has free carriers. The defect has the lowest form that a search found near its site, from starts that were built by rule or proposed by learned potentials. It's named as it was built, and its bonds show what it became. Only a few of the added and near atoms have a hole. Most near ones were picked for a bond to an added atom or for the largest change of their potential in our DFT code, so they aren't typical. Each charge has the spin that a search for lower electronic states found in our DFT code, and keeps it with the hole. Of the charges that stayed at the defect, those given are up to three that HSE06 has lowest as the Fermi level crosses the gap of GaN, with the one at its top, and the neutral one of a bare O vacancy. None under −4 was tried, and those over +4 only for some impurities and added protons. The defect's own images are removed by that model too, with static permittivities, and its cell is lined up with the clean stack at the far atoms. The PAW files are Al_GW, Ga_d, H and N. VASP's warning from BRMIX comes once, as a charged cell's run starts from neutral atoms' densities, and is harmless there. Where mixing didn't settle, a run went on by direct minimisation, and any error from FEXCP is that first try's.", "known_errors": "Against measurements, this study's HSE06 values (r²SCAN's at metals) were off on average by 0.32 eV (28.4%) in 55 shifts of atoms at interfaces or defects (with the right sign in 50 of the 51 of 0.3 eV or more), 0.33 eV (12.1%) in 16 shifts between layers (with the right sign in 16 of the 16 of 0.3 eV or more) and 0.42 eV (42% of a typical shift of 1 eV) in 38 lines counted from another element's or from a metal's Fermi level. Our marks are 25% with nine right signs in ten for each of the first two groups, and 0.5 eV for the third. By those, the first misses. Without GeO₂'s values, whose miss led us to change Ge's PAW file, the first group was 0.29 eV (26.6%) off, and the first misses. 49 more measured values have no calculated one. A measured peak's assignment to a bonding is itself often inferred, and some were measured on another shell, as Ga's and Ge's 3d. Of the shifts in the first two groups, Ga's 6 were 0.39 eV (55%) off, too small. As a test of the frozen core, HSE06's shifts between gas molecules were set against all-electron ΔSCF in PySCF: N 1s was, on average over 5 shifts, 0.07 eV (2%) off; Ga 2p was, on average over 2 shifts, 0.08 eV (5%) too large. In r²SCAN, a cell of twice the area moved six shifts in three clean stacks by up to 0.04 eV (4% of a shift of 1 eV), and a 4 × 4 mesh of k-points by up to 0.01. A shift between two layers includes this model's interface dipole. Its error can only be judged from the band offsets, which have the functional's own error too. Over this study's defects the size checks average 0.02, 0.03 and 0.07 eV at charges 0, ±1 and ±2 (about 9, 3 and 6% of the initial-state changes), though far-reaching forms have none. At ±3 and ±4, where few have one, the correction for the defect's images averages 0.4 eV (25%). No higher charge has one, so those are the least sure. ", "conventions": "A shift is positive where the binding energy is higher, and counts from a layer's mean line in the clean stack: N 1s and Ga 2p from that of the GaN. A mean line is that of the layer's regular inner atoms, with their mean initial state and the mean screening of up to three of them. A shift's initial-state part is that of the core's Kohn–Sham level in the ground state, and its final-state part is the rest, which comes from how the hole is screened. Each binding energy is calculated as a difference from the same line in a gas, and put on an absolute scale by the measured N 1s at 405.56 eV in NH₃ (as given in Huang, J. Chem. Theory Comput., 20, 7990, 2024). A shift uses no measured value. The valence edge of GaN is its bulk's, at the layer's middle in the clean stack, in each functional's own bands, and a crystal's includes spin–orbit coupling. Its distance from this cell's last filled level is our DFT code's, with r²SCAN's for PBEsol. A measurement from the Fermi level is higher by that level's height over the edge. An IAO charge is an atom's charge in our DFT code's intrinsic atomic orbitals, in HSE06, without the hole. Atoms keep their numbers in the clean stack. A depth counts from the plane that divides two layers, which an interface's own atoms can lie on either side of. Interface 1 is the Ga face, (0001), of GaN under Al₀.₂₅Ga₀.₇₅N. Interface 2 is the N face, (000-1), of GaN against Al₀.₂₅Ga₀.₇₅N. Added atoms follow the last. A change is an atom's binding energy with the defect, less its own in the clean stack. Places in Å count from the defect's centre, with z across the layers. A size check is what a cell of twice the area, relaxed again, would add to a line's initial-state part, going by the potential at that atom in our DFT code's HSE06. The values don't include it.", "mean_lines_of_the_clean_stack": [{"line": "Ga 2p", "layer": "GaN", "inner_atoms": 48, "of_which_a_hole_counts_in_the_mean": 1, "shift_eV": "the zero", "Ga 2p binding energy from the valence edge of GaN, less that of gaseous GaCl₃ from the vacuum, eV": {"HSE06": -11.14, "r²SCAN": -10.56, "PBEsol": -10.24}, "standard_deviation_of_their_initial_state_shifts_in_PBEsol_eV": 0.02, "slope_of_the_layer's_initial_state_shifts_along_z_in_PBEsol_eV_per_nm": 0.08, "part of the line that is screening by the other layers, in the continuum model, eV": 0.0}, {"line": "N 1s", "layer": "GaN", "inner_atoms": 48, "of_which_a_hole_counts_in_the_mean": 1, "shift_eV": "the zero", "N 1s binding energy from the valence edge of GaN, eV": {"HSE06": 395.25, "r²SCAN": 395.71, "PBEsol": 396.17}, "standard_deviation_of_their_initial_state_shifts_in_PBEsol_eV": 0.02, "slope_of_the_layer's_initial_state_shifts_along_z_in_PBEsol_eV_per_nm": 0.08, "part of the line that is screening by the other layers, in the continuum model, eV": 0.0}, {"line": "Ga 2p", "layer": "Al₀.₂₅Ga₀.₇₅N", "inner_atoms": 36, "of_which_a_hole_counts_in_the_mean": 1, "shift_eV": {"HSE06": 0.1, "r²SCAN": 0.1, "PBEsol": 0.1}, "Ga 2p binding energy from the valence edge of GaN, less that of gaseous GaCl₃ from the vacuum, eV": {"HSE06": -11.04, "r²SCAN": -10.46, "PBEsol": -10.14}, "standard_deviation_of_their_initial_state_shifts_in_PBEsol_eV": 0.02, "slope_of_the_layer's_initial_state_shifts_along_z_in_PBEsol_eV_per_nm": -0.09, "part of the line that is screening by the other layers, in the continuum model, eV": 0.0}, {"line": "N 1s", "layer": "Al₀.₂₅Ga₀.₇₅N", "inner_atoms": 48, "of_which_a_hole_counts_in_the_mean": 1, "shift_eV": {"HSE06": -0.06, "r²SCAN": -0.05, "PBEsol": -0.06}, "N 1s binding energy from the valence edge of GaN, eV": {"HSE06": 395.19, "r²SCAN": 395.66, "PBEsol": 396.1}, "standard_deviation_of_their_initial_state_shifts_in_PBEsol_eV": 0.03, "slope_of_the_layer's_initial_state_shifts_along_z_in_PBEsol_eV_per_nm": -0.09, "part of the line that is screening by the other layers, in the continuum model, eV": 0.0}], "the_same_atoms_in_the_clean_stack": [{"atom": "N133", "place": "1.6 Å into the GaN from interface 1", "bonds_angstrom": {"Ga145": 1.945, "Ga153": 1.945, "Ga160": 1.945, "Ga117": 1.957}, "iao_charge": -0.85, "N 1s shift, eV": {"HSE06": 0.05, "r²SCAN": 0.05, "PBEsol": 0.05}, "parts_of_PBEsol's_shift_eV": {"initial_state": 0.04, "final_state": 0.01}}, {"atom": "Ga117", "place": "3.6 Å into the GaN from interface 1", "bonds_angstrom": {"N105": 1.944, "N112": 1.945, "N97": 1.946, "N133": 1.957}, "iao_charge": 0.85, "Ga 2p shift, eV": {"HSE06": 0.03, "r²SCAN": 0.03, "PBEsol": 0.02}, "parts_of_PBEsol's_shift_eV": {"initial_state": 0.02, "final_state": 0.0}}, {"atom": "N97", "place": "4.2 Å into the GaN from interface 1", "bonds_angstrom": {"Ga125": 1.946, "Ga121": 1.946, "Ga117": 1.946, "Ga81": 1.958}, "iao_charge": -0.85, "N 1s shift, eV": {"HSE06": 0.03, "r²SCAN": 0.03, "PBEsol": 0.02}, "parts_of_PBEsol's_shift_eV": {"initial_state": 0.03, "final_state": -0.01}}], "with_the_defect": [{"charge": "+1", "net_spin_moment_mu_B": 0, "Fermi levels at which our DFT code's HSE06 has it lowest of the charges that stayed at the defect, in eV over the valence edge of GaN where that layer comes nearest, in a gap of 3.21 eV": [0.0, 2.85], "place": "2.4 Å into the GaN from interface 1", "new_bonds_angstrom": {"Ga117–H321": 1.95, "N133–H321": 1.0}, "broken_bonds_angstrom": {"Ga117–N133": 2.95}, "atoms_with_a_hole": [{"atom": "N133", "which": "bonded to the added H", "place": "1.4 Å into the GaN from interface 1", "bonds_angstrom": {"H321": 1.005, "Ga145": 1.955, "Ga153": 1.955, "Ga160": 1.955}, "iao_charge": -0.79, "N 1s shift, eV": {"HSE06": 1.32, "r²SCAN": 1.31, "PBEsol": 1.14}, "parts_of_PBEsol's_shift_eV": {"initial_state": 0.75, "final_state": 0.39}, "change_eV": {"HSE06": 1.27, "r²SCAN": 1.26, "PBEsol": 1.09}, "parts_of_PBEsol's_change_eV": {"initial_state": 0.7, "final_state": 0.39}, "size_check_eV": 0.03}, {"atom": "Ga117", "which": "bonded to the added H", "place": "4.3 Å into the GaN from interface 1", "bonds_angstrom": {"N97": 1.877, "N105": 1.88, "N112": 1.88, "H321": 1.947}, "iao_charge": 0.86, "Ga 2p shift, eV": {"HSE06": 1.18, "r²SCAN": 1.13, "PBEsol": 1.07}, "parts_of_PBEsol's_shift_eV": {"initial_state": 1.21, "final_state": -0.14}, "change_eV": {"HSE06": 1.16, "r²SCAN": 1.1, "PBEsol": 1.04}, "parts_of_PBEsol's_change_eV": {"initial_state": 1.19, "final_state": -0.15}, "size_check_eV": 0.03}, {"atom": "N97", "which": "2.7 Å from the defect's centre", "place": "4.3 Å into the GaN from interface 1", "bonds_angstrom": {"Ga117": 1.877, "Ga121": 1.956, "Ga125": 1.956, "Ga81": 1.992}, "iao_charge": -0.86, "N 1s shift, eV": {"HSE06": 0.61, "r²SCAN": 0.58, "PBEsol": 0.55}, "parts_of_PBEsol's_shift_eV": {"initial_state": 0.58, "final_state": -0.03}, "change_eV": {"HSE06": 0.58, "r²SCAN": 0.55, "PBEsol": 0.53}, "parts_of_PBEsol's_change_eV": {"initial_state": 0.55, "final_state": -0.02}, "size_check_eV": 0.03}], "near_atoms_angstrom": {"H321": [0.0, 0.0, 0.0], "N133": [-0.06, -0.04, 1.0], "Ga117": [-0.08, -0.05, -1.95], "Ga160": [-0.07, 1.87, 1.46], "Ga153": [1.58, -1.0, 1.46], "Ga145": [-1.71, -0.99, 1.43], "N112": [-0.07, 1.83, -1.9], "N105": [1.55, -0.98, -1.9], "N97": [-1.7, -0.99, -1.91], "N139": [1.52, 2.71, 0.75], "N142": [3.11, -0.04, 0.75], "N132": [-1.65, 2.71, 0.74], "N129": [1.53, -2.79, 0.74], "N141": [-3.25, -0.04, 0.74], "N137": [-1.66, -2.8, 0.74], "Ga123": [1.53, 2.71, -1.21], "Ga126": [3.12, -0.04, -1.21]}, "PBEsol's initial-state changes of the near atoms' lines, with no hole, eV": {"N133 1s": 0.7, "Ga117 2p": 1.19, "Ga160 2p": 0.36, "Ga153 2p": 0.37, "Ga145 2p": 0.36, "N112 1s": 0.56, "N105 1s": 0.56, "N97 1s": 0.55, "N139 1s": 0.31, "N142 1s": 0.31, "N132 1s": 0.31, "N129 1s": 0.31, "N141 1s": 0.31, "N137 1s": 0.31, "Ga123 2p": 0.33, "Ga126 2p": 0.33}}, {"charge": "−1", "net_spin_moment_mu_B": 0, "Fermi levels at which our DFT code's HSE06 has it lowest of the charges that stayed at the defect, in eV over the valence edge of GaN where that layer comes nearest, in a gap of 3.21 eV": [2.86, 3.21], "place": "2.9 Å into the GaN from interface 1", "new_bonds_angstrom": {"Ga113–H321": 1.84, "Ga117–H321": 1.83, "Ga121–H321": 1.83}, "atoms_with_a_hole": [{"atom": "N133", "which": "2.3 Å from the defect's centre", "place": "1.6 Å into the GaN from interface 1", "bonds_angstrom": {"Ga160": 1.907, "Ga145": 1.944, "Ga153": 1.944, "Ga117": 1.992}, "iao_charge": -0.85, "N 1s shift, eV": {"HSE06": -0.54, "r²SCAN": -0.52, "PBEsol": -0.49}, "parts_of_PBEsol's_shift_eV": {"initial_state": -0.44, "final_state": -0.05}, "change_eV": {"HSE06": -0.59, "r²SCAN": -0.57, "PBEsol": -0.54}, "parts_of_PBEsol's_change_eV": {"initial_state": -0.49, "final_state": -0.05}, "size_check_eV": -0.01}, {"atom": "Ga117", "which": "bonded to the added H", "place": "3.5 Å into the GaN from interface 1", "bonds_angstrom": {"H321": 1.833, "N105": 1.97, "N97": 1.971, "N133": 1.992, "N112": 2.025}, "iao_charge": 0.83, "Ga 2p shift, eV": {"HSE06": -0.68, "r²SCAN": -0.67, "PBEsol": -0.65}, "parts_of_PBEsol's_shift_eV": {"initial_state": -0.63, "final_state": -0.02}, "change_eV": {"HSE06": -0.7, "r²SCAN": -0.7, "PBEsol": -0.67}, "parts_of_PBEsol's_change_eV": {"initial_state": -0.65, "final_state": -0.02}, "size_check_eV": -0.01}, {"atom": "N97", "which": "2.4 Å from the defect's centre", "place": "4.3 Å into the GaN from interface 1", "bonds_angstrom": {"Ga125": 1.905, "Ga81": 1.916, "Ga117": 1.971, "Ga121": 1.972}, "iao_charge": -0.87, "N 1s shift, eV": {"HSE06": -0.79, "r²SCAN": -0.76, "PBEsol": -0.72}, "parts_of_PBEsol's_shift_eV": {"initial_state": -0.7, "final_state": -0.02}, "change_eV": {"HSE06": -0.81, "r²SCAN": -0.79, "PBEsol": -0.75}, "parts_of_PBEsol's_change_eV": {"initial_state": -0.72, "final_state": -0.03}, "size_check_eV": -0.01}], "near_atoms_angstrom": {"H321": [0.0, 0.0, 0.0], "Ga117": [0.0, 1.71, -0.65], "Ga121": [-1.48, -0.86, -0.65], "Ga113": [1.49, -0.86, -0.65], "N129": [1.64, -0.94, 1.33], "N137": [-1.63, -0.95, 1.33], "N133": [0.0, 1.89, 1.33], "N97": [-1.66, 0.96, -1.39], "N105": [1.66, 0.96, -1.39], "N101": [0.0, -1.92, -1.39], "Ga145": [-1.58, 0.91, 1.9], "Ga149": [0.0, -1.82, 1.91], "Ga153": [1.58, 0.91, 1.91], "Ga125": [-3.2, 1.85, -0.7], "Ga126": [3.2, 1.85, -0.7], "Ga127": [0.0, -3.7, -0.7], "Ga81": [-1.6, 0.93, -3.3]}, "PBEsol's initial-state changes of the near atoms' lines, with no hole, eV": {"Ga117 2p": -0.65, "Ga121 2p": -0.65, "Ga113 2p": -0.65, "N129 1s": -0.49, "N137 1s": -0.49, "N133 1s": -0.49, "N97 1s": -0.72, "N105 1s": -0.72, "N101 1s": -0.71, "Ga145 2p": -0.32, "Ga149 2p": -0.32, "Ga153 2p": -0.31, "Ga125 2p": -0.41, "Ga126 2p": -0.41, "Ga127 2p": -0.4, "Ga81 2p": -0.41}}], "agreement_of_the_functionals_on_the_changes": {"margin": 0.1, "all methods": {"on_each_atom's_sign": {"agree": 6, "disagree": 0}, "on_each_pair's_order": {"agree": 13, "disagree": 0, "too_close_to_tell": 2}}, "r²SCAN against HSE06": {"on_each_atom's_sign": {"agree": 6, "disagree": 0}, "on_each_pair's_order": {"agree": 14, "disagree": 0, "too_close_to_tell": 1}, "mean_difference": -0.01, "mean_absolute_difference_as_percent_of_the_mean_size": 2.7, "mean_absolute_difference_in_changes_between_atoms_as_percent_of_their_mean_size": 3.3}, "PBEsol against HSE06": {"on_each_atom's_sign": {"agree": 6, "disagree": 0}, "on_each_pair's_order": {"agree": 13, "disagree": 0, "too_close_to_tell": 2}, "mean_difference": -0.035, "mean_absolute_difference_as_percent_of_the_mean_size": 9.6, "mean_absolute_difference_in_changes_between_atoms_as_percent_of_their_mean_size": 10.4}}, "median minutes for one hole on 32 CPUs, with each functional starting from the last one's orbitals": {"PBEsol": 10.8, "r²SCAN": 8.1, "HSE06": 113.8}, "run_times": ["single points of the ground state in VASP, in PBEsol, then r²SCAN, then HSE06, 3 runs (320 to 321 atoms): 8,481 to 9,049 s each on 32 vCPUs (AMD EPYC, Intel Xeon).", "single points with a core hole in VASP, in PBEsol, then r²SCAN, then HSE06, 13 runs (320 to 321 atoms): 5,368 to 11,458 s each on 32 vCPUs (AMD EPYC, Intel Xeon)."]}